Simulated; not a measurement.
{"material": "amorphous Al₀.₇Si₀.₃O₀.₃₇N₀.₈₆ on 4H-SiC", "family": "amorphous insulators on GaN and silicon carbide", "design": {"channel": "4H-SiC", "host": "Al", "guest": "Si", "share": 0.3, "nitrogen": 0.7}, "what": "one cell of amorphous Al₀.₇Si₀.₃O₀.₃₇N₀.₈₆", "formula": "Al42N52O21Si18", "method": "Quenched from the melt with the learned potential PET-MAD, which also gave the vibrations, and relaxed with its cell in r²SCAN (our DFT code). The gap with vibrations is from one snapshot, so its difference from the gap at rest is noisy. A gap is at Γ. It passes over one filled level for every 20 anions, and up to as many empty ones that are spread over fewer than ten atoms. Our DFT code is version 0.2.0, and VASP is version 6.6.1, in our patched build r10. PET-MAD gives forces in two ways, as the gradient of its energy and by a quicker direct prediction, which needn't agree with it. This cell was quenched with the gradient, and the glasses in the method's own check against measurements with the direct forces. The optical permittivity is from r²SCAN in VASP.", "check_against_measurements": {"summary": "Barriers for holes were compared with 18 photoemission values from three groups, mostly of simple oxides on GaN. A change of insulator within one group's values was 0.63 eV off, against 1.03 eV for predicting no change, but among the metal oxides alone it was hardly better than predicting no change. Barriers for electrons failed the same check (1.6 eV off, no better than no change), and oxynitrides, the interface's own dipole and the other properties are unchecked.", "properties": {"barrier for holes": {"bar": "missed, with an error in a change of 0.63 eV, where 0.5 was allowed and predicting no change gives 1.03", "least_change_taken_as_resolved": "0.65 eV"}}, "failed": {"barrier for electrons": "an error in a change of 1.63 eV, against a bar of 0.50 and 1.60 for predicting no change"}}, "known_limit": "Against 12 measured cases on GaN and SiC, ten of this method's conduction edges were within about 0.8 eV, as often high as low. MgO's was about 3 eV too low, and that of an oxide of Al and Ti 1.5 eV too high. So a change in the barrier for electrons between insulators was no better than predicting none.", "caveats": ["By our own rule, a cell is partly crystallised if its cations' strongest Bragg peak is over half a perfect crystal's. Glassy ones have 0.15 to 0.4 of it, and some lie between.", "The hybrid's gaps of these glasses can miss those of real films by about 2 eV either way. Silica's is 9.9 eV against a measured 8.9 (Afanas'ev and Stesmans, 2000), and MgO's barriers on GaN are 2.3 eV for holes and 0.1 for electrons, against a measured 1.2 and 2.8 (Supardan and colleagues, 2019)."], "quench_ps": 14.1, "partly_crystallised": false, "density_g_cm3": 3.04, "optical_permittivity_zz": 3.773, "gap_ev": {"r2scan": 3.472, "hse06": 4.308, "dielectric_dependent_pbe0": 5.178, "dielectric_dependent_pbe0_with_vibrations": 4.828}, "cations": {"Al": {"anions_around": 4.238, "median_bond_angstrom": 1.88}, "Si": {"anions_around": 4.056, "median_bond_angstrom": 1.735}}, "largest_force_left_ev_angstrom": 0.035, "structure_from_learned_potential": {"lattice_angstrom": [[11.4, 0.0, 0.0], [0.0, 11.4, 0.0], [0.0, 0.0, 11.4]], "sites_fractional": [["Si", 0.396, 0.8805, 0.0031], ["Al", 0.6735, 0.8943, 0.9268], ["Si", 0.8559, 0.2892, 0.1787], ["Al", 0.2122, 0.8867, 0.8937], ["O", 0.8683, 0.527, 0.2736], ["Al", 0.7873, 0.3003, 0.7184], ["N", 0.0914, 0.6729, 0.1332], ["Al", 0.2019, 0.0505, 0.4373], ["N", 0.3388, 0.2265, 0.072], ["Si", 0.4249, 0.5398, 0.1894], ["O", 0.3331, 0.8313, 0.1273], ["Al", 0.6918, 0.1657, 0.2753], ["O", 0.7087, 0.1813, 0.4295], ["O", 0.5185, 0.8553, 0.2489], ["Al", 0.8144, 0.9762, 0.1603], ["Si", 0.8405, 0.8065, 0.3196], ["Al", 0.0895, 0.139, 0.8212], ["N", 0.3074, 0.0248, 0.3126], ["N", 0.1387, 0.5918, 0.8844], ["N", 0.9615, 0.7288, 0.3683], ["Al", 0.0593, 0.305, 0.356], ["Al", 0.4322, 0.6047, 0.4316], ["N", 0.9376, 0.0869, 0.884], ["Al", 0.6439, 0.9207, 0.4011], ["N", 0.1171, 0.1534, 0.9904], ["N", 0.4624, 0.5877, 0.0523], ["Al", 0.7677, 0.333, 0.4409], ["Si", 0.628, 0.4837, 0.5803], ["N", 0.0605, 0.7223, 0.6974], ["Al", 0.0322, 0.805, 0.2186], ["N", 0.3419, 0.7845, 0.8958], ["N", 0.5171, 0.3124, 0.831], ["Si", 0.1552, 0.614, 0.7321], ["N", 0.3907, 0.9013, 0.6646], ["Al", 0.6635, 0.6218, 0.8135], ["O", 0.7565, 0.0116, 0.0156], ["N", 0.4966, 0.5367, 0.5627], ["N", 0.3636, 0.3349, 0.6718], ["Al", 0.0466, 0.684, 0.9778], ["Si", 0.159, 0.517, 0.4917], ["N", 0.3278, 0.4504, 0.8962], ["Al", 0.8572, 0.0391, 0.7546], ["Al", 0.8559, 0.4571, 0.9206], ["N", 0.2848, 0.9917, 0.0015], ["Si", 0.0438, 0.3768, 0.7281], ["Si", 0.6273, 0.343, 0.9185], ["Al", 0.978, 0.0609, 0.2919], ["N", 0.8631, 0.8156, 0.1639], ["N", 0.7119, 0.5774, 0.6695], ["N", 0.9309, 0.9313, 0.6662], ["Al", 0.6032, 0.7148, 0.2588], ["Al", 0.3986, 0.7524, 0.7364], ["Al", 0.407, 0.8863, 0.3559], ["N", 0.1774, 0.8284, 0.2908], ["Al", 0.1409, 0.5279, 0.2044], ["Si", 0.2684, 0.1403, 0.9746], ["Al", 0.0463, 0.2915, 0.0481], ["N", 0.2892, 0.5813, 0.2292], ["Al", 0.6915, 0.1135, 0.569], ["O", 0.9084, 0.5991, 0.9827], ["O", 0.5092, 0.6536, 0.8063], ["Al", 0.8218, 0.1649, 0.967], ["N", 0.6982, 0.6221, 0.1588], ["N", 0.7421, 0.3364, 0.267], ["Al", 0.9707, 0.1826, 0.5556], ["N", 0.9024, 0.4007, 0.7687], ["N", 0.1228, 0.4812, 0.6438], ["Al", 0.2225, 0.9559, 0.1899], ["O", 0.1805, 0.9071, 0.5241], ["N", 0.0596, 0.1326, 0.4168], ["Al", 0.3894, 0.6073, 0.9073], ["Al", 0.2223, 0.779, 0.4351], ["N", 0.4062, 0.3863, 0.2162], ["Al", 0.0323, 0.8632, 0.763], ["Al", 0.4379, 0.12, 0.3513], ["N", 0.3018, 0.6265, 0.7014], ["N", 0.0837, 0.2325, 0.6766], ["N", 0.4991, 0.9922, 0.4431], ["Si", 0.4515, 0.0212, 0.587], ["N", 0.5474, 0.1173, 0.6405], ["N", 0.376, 0.7529, 0.4318], ["N", 0.5355, 0.1381, 0.2217], ["N", 0.6882, 0.4843, 0.9167], ["Al", 0.6171, 0.5972, 0.0262], ["O", 0.7302, 0.2472, 0.8634], ["N", 0.6637, 0.3402, 0.6141], ["O", 0.8309, 0.742, 0.5713], ["N", 0.8817, 0.3174, 0.0288], ["N", 0.5251, 0.5772, 0.2989], ["O", 0.1422, 0.6612, 0.4935], ["Si", 0.3717, 0.3271, 0.8272], ["Al", 0.995, 0.726, 0.5507], ["N", 0.0762, 0.4849, 0.364], ["N", 0.535, 0.9276, 0.0119], ["Si", 0.1873, 0.4611, 0.934], ["Al", 0.5237, 0.2701, 0.673], ["Al", 0.4856, 0.2604, 0.1322], ["O", 0.8864, 0.9446, 0.3423], ["N", 0.7219, 0.5024, 0.456], ["O", 0.9977, 0.3002, 0.2127], ["Si", 0.9548, 0.576, 0.369], ["Al", 0.8087, 0.6953, 0.0654], ["O", 0.7275, 0.9354, 0.7805], ["O", 0.9306, 0.5689, 0.5172], ["N", 0.2868, 0.1962, 0.8343], ["N", 0.2152, 0.305, 0.2954], ["O", 0.6077, 0.3013, 0.0518], ["N", 0.3007, 0.4738, 0.4626], ["Si", 0.3376, 0.3597, 0.3641], ["N", 0.8458, 0.1366, 0.1974], ["Si", 0.2517, 0.9579, 0.6454], ["Si", 0.7931, 0.6026, 0.5523], ["N", 0.0531, 0.9792, 0.1659], ["Al", 0.5589, 0.9849, 0.1609], ["Al", 0.0323, 0.0042, 0.0052], ["O", 0.4183, 0.2574, 0.42], ["N", 0.1627, 0.9771, 0.764], ["Al", 0.2567, 0.2145, 0.669], ["N", 0.7007, 0.7296, 0.9386], ["N", 0.1611, 0.4109, 0.0809], ["Al", 0.3591, 0.4902, 0.6247], ["O", 0.714, 0.9603, 0.5346], ["Al", 0.7874, 0.8739, 0.6385], ["N", 0.7052, 0.7759, 0.3676], ["Al", 0.7095, 0.5071, 0.2809], ["Al", 0.2423, 0.7227, 0.1874], ["N", 0.8306, 0.16, 0.6471], ["N", 0.2978, 0.0876, 0.5746], ["N", 0.0564, 0.8486, 0.9323], ["O", 0.9254, 0.3083, 0.4643], ["O", 0.6877, 0.9904, 0.2568], ["O", 0.1008, 0.3641, 0.8671], ["Si", 0.2716, 0.328, 0.1573]]}, "structure_after_r2scan": {"lattice_angstrom": [[11.949, 0.135, 0.232], [0.135, 11.1, 0.107], [0.232, 0.107, 11.138]], "sites_fractional": [["Si", 0.3885, 0.8722, 0.0057], ["Al", 0.6539, 0.8879, 0.9226], ["Si", 0.865, 0.2811, 0.1794], ["Al", 0.2057, 0.876, 0.9022], ["O", 0.8895, 0.5251, 0.2587], ["Al", 0.7869, 0.314, 0.719], ["N", 0.0962, 0.6753, 0.1332], ["Al", 0.2138, 0.0537, 0.4414], ["N", 0.3299, 0.212, 0.0767], ["Si", 0.4233, 0.5341, 0.1865], ["O", 0.3498, 0.8223, 0.1432], ["Al", 0.6852, 0.1708, 0.268], ["O", 0.7038, 0.1878, 0.4284], ["O", 0.545, 0.8491, 0.2518], ["Al", 0.8044, 0.9783, 0.1626], ["Si", 0.8499, 0.8134, 0.3223], ["Al", 0.0737, 0.1166, 0.8141], ["N", 0.3171, 0.0204, 0.3129], ["N", 0.1331, 0.5959, 0.882], ["N", 0.9661, 0.7314, 0.3643], ["Al", 0.0558, 0.2916, 0.3698], ["Al", 0.4262, 0.5998, 0.4273], ["N", 0.9274, 0.0886, 0.9035], ["Al", 0.645, 0.9194, 0.4107], ["N", 0.1169, 0.1452, 0.9749], ["N", 0.4762, 0.5764, 0.0493], ["Al", 0.7712, 0.3339, 0.4463], ["Si", 0.629, 0.4991, 0.5659], ["N", 0.0558, 0.7257, 0.6923], ["Al", 0.0407, 0.8086, 0.2222], ["N", 0.3329, 0.771, 0.9038], ["N", 0.5202, 0.3264, 0.8285], ["Si", 0.1527, 0.6175, 0.7269], ["N", 0.3929, 0.9027, 0.6723], ["Al", 0.6547, 0.6295, 0.8007], ["O", 0.71, 0.9625, 0.0472], ["N", 0.4939, 0.526, 0.5546], ["N", 0.3658, 0.3371, 0.6746], ["Al", 0.0413, 0.6871, 0.9808], ["Si", 0.1592, 0.5128, 0.4886], ["N", 0.325, 0.4533, 0.901], ["Al", 0.8459, 0.0518, 0.7762], ["Al", 0.8569, 0.4704, 0.9195], ["N", 0.2739, 0.9792, 0.0111], ["Si", 0.0419, 0.3746, 0.7282], ["Si", 0.6243, 0.351, 0.918], ["Al", 0.9989, 0.0617, 0.3022], ["N", 0.8655, 0.8202, 0.165], ["N", 0.6936, 0.6131, 0.6419], ["N", 0.9414, 0.9681, 0.672], ["Al", 0.6095, 0.6998, 0.2697], ["Al", 0.3914, 0.7468, 0.7358], ["Al", 0.4175, 0.8797, 0.3478], ["N", 0.1772, 0.8292, 0.2923], ["Al", 0.1426, 0.5255, 0.2021], ["Si", 0.2641, 0.1317, 0.9727], ["Al", 0.0551, 0.2956, 0.011], ["N", 0.2863, 0.5725, 0.2132], ["Al", 0.6884, 0.1209, 0.5744], ["O", 0.9053, 0.6132, 0.9798], ["O", 0.5026, 0.6514, 0.8001], ["Al", 0.831, 0.1956, 0.9798], ["N", 0.7039, 0.6206, 0.1588], ["N", 0.7566, 0.3349, 0.2662], ["Al", 0.9667, 0.1564, 0.5716], ["N", 0.9056, 0.4009, 0.7721], ["N", 0.1175, 0.4806, 0.6415], ["Al", 0.2292, 0.9586, 0.1925], ["O", 0.1934, 0.9082, 0.5313], ["N", 0.0695, 0.122, 0.4338], ["Al", 0.3982, 0.6022, 0.9169], ["Al", 0.2252, 0.7801, 0.4377], ["N", 0.3948, 0.3764, 0.2135], ["Al", 0.036, 0.8704, 0.7575], ["Al", 0.4429, 0.1128, 0.3457], ["N", 0.2925, 0.6308, 0.6886], ["N", 0.0829, 0.2264, 0.6837], ["N", 0.5005, 0.9844, 0.4456], ["Si", 0.4525, 0.0261, 0.5901], ["N", 0.544, 0.1253, 0.6382], ["N", 0.3713, 0.7505, 0.4294], ["N", 0.5399, 0.1314, 0.2123], ["N", 0.6936, 0.488, 0.9067], ["Al", 0.6233, 0.5955, 0.026], ["O", 0.7317, 0.2542, 0.875], ["N", 0.6698, 0.3543, 0.6145], ["O", 0.8477, 0.7613, 0.5782], ["N", 0.9027, 0.3382, 0.0346], ["N", 0.5116, 0.5773, 0.2928], ["O", 0.1382, 0.6596, 0.4855], ["Si", 0.3786, 0.3272, 0.8315], ["Al", 0.9923, 0.7115, 0.5479], ["N", 0.0754, 0.4781, 0.3659], ["N", 0.5152, 0.9273, 0.9962], ["Si", 0.1889, 0.4669, 0.9342], ["Al", 0.5257, 0.2853, 0.6663], ["Al", 0.4742, 0.2528, 0.125], ["O", 0.8904, 0.9571, 0.3435], ["N", 0.72, 0.5125, 0.4373], ["O", 0.984, 0.2349, 0.2414], ["Si", 0.9586, 0.5738, 0.3646], ["Al", 0.8025, 0.7084, 0.0597], ["O", 0.7369, 0.939, 0.7873], ["O", 0.9086, 0.574, 0.5071], ["N", 0.3043, 0.1937, 0.8387], ["N", 0.2102, 0.2967, 0.3048], ["O", 0.5908, 0.3179, 0.0549], ["N", 0.2973, 0.4719, 0.4599], ["Si", 0.3312, 0.3516, 0.3635], ["N", 0.8104, 0.1448, 0.1407], ["Si", 0.2605, 0.9586, 0.6495], ["Si", 0.7724, 0.6465, 0.516], ["N", 0.0611, 0.981, 0.1726], ["Al", 0.578, 0.977, 0.1402], ["Al", 0.0275, 0.0038, 0.0149], ["O", 0.4144, 0.2501, 0.418], ["N", 0.1659, 0.9726, 0.7672], ["Al", 0.2612, 0.2165, 0.6799], ["N", 0.6927, 0.7263, 0.9327], ["N", 0.1565, 0.4021, 0.0824], ["Al", 0.3586, 0.4921, 0.6211], ["O", 0.7144, 0.9643, 0.5404], ["Al", 0.8067, 0.8961, 0.6398], ["N", 0.7225, 0.7603, 0.3898], ["Al", 0.7419, 0.5007, 0.2693], ["Al", 0.2428, 0.7218, 0.1878], ["N", 0.8188, 0.1652, 0.6556], ["N", 0.3039, 0.0917, 0.5778], ["N", 0.0515, 0.8522, 0.9328], ["O", 0.922, 0.296, 0.4732], ["O", 0.6955, 0.9957, 0.2771], ["O", 0.1034, 0.3694, 0.8676], ["Si", 0.265, 0.3191, 0.1608]]}, "run_times": ["r²SCAN and HSE06 on the channel's crystal in our DFT code (8 atoms): 8 s on 16 vCPUs (Intel Xeon).", "melt and quench of the insulator on the channel with PET-MAD, 10 runs (310 atoms): 825 to 1,618 s each on 16 vCPUs (AMD EPYC, Intel Xeon).", "r²SCAN relaxation of the stack in our DFT code, 10 runs (406 atoms): 157 to 269 s each on 16 vCPUs (AMD EPYC, Intel Xeon).", "melt, quench and vibrations of the glass with PET-MAD, on its energy's gradient, 6 runs (133 atoms): 2,555 to 2,663 s each on 4 vCPUs (Intel Xeon).", "r²SCAN relaxation of the glass in our DFT code, 6 runs (133 atoms): 135 to 362 s each on 16 vCPUs (AMD EPYC, Intel Xeon).", "levels of the glass in our DFT code, once with HSE06 and twice with dielectric-dependent PBE0, 6 runs (133 atoms): 129 to 363 s each on 16 vCPUs (AMD EPYC, Intel Xeon)."]}